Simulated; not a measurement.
{"material": "amorphous SiO₂/largely crystalline HfO₂ with an oxide layer of 75% Pm and 25% Ce", "family": "dipole layers between amorphous silica and largely crystalline hafnia", "design": {"dopant": "Ce", "codopant": "Pm", "share": 75}, "added_cations_1e14_per_cm2": {"Ce": 1.81, "Pm": 5.44}, "method": "Learned potentials made this structure. NEP89 quenched the two films, and PET-MAD relaxed them, and then, with every mass set to 25 u, melted the middle of the stack at 5000 K, held it at 3200 K for 4.5 ps, cooled it to 1400 K in 9 ps and then to 100 K, and relaxed it. r²SCAN in our DFT code at 500 eV (PAW, Γ point, dipole correction) then relaxed it for up to 12 steps, towards 0.12 eV/Å. Atoms tagged 0 stayed where the potentials put them, and those tagged 2 moved as one body. The undoped stacks' and crystalline oxides' values were calculated beforehand in our DFT code, with the same PAW files. A threshold shift is the vacuum step of a blank, which is the same stack with a layer of HfO₂, less this stack's. The learned potential is poor for open 4f shells, so it melted La in place of Pm, and only the DFT relaxation tells the two apart. There Pm is trivalent, with its 4f electrons held in the core, so their levels are left out of the gap.", "check_against_measurements": "This method missed its check: for six elements, differences between mean shifts were 0.32 V off, where 0.25 was allowed and predicting no change gives 0.44. That supports a large change's direction, and not its size. The other quantities are unchecked. No measured shift was compared for Ce. No measured shift was compared for Pm.", "limits": "There is no silicon channel, gate metal or fixed charge, and the layer was put at the interface by hand. The potentials have no explicit long-range electrostatics. PET-MAD's energies favour large dipoles more than r²SCAN's do, so it probably exaggerates differences between layers. The slab's free faces can set its gap. The melt's height is fixed by an assumed volume for each oxide, which the added thickness mostly repeats.", "note": "This is one small glass. Its step scatters from glass to glass by 0.6 to 1.2 V, depending on the layer, so only the mean of many is a prediction. A state's shares are as our DFT code divides it among the atoms, and another division would give other shares.", "caution": "Some of these results are doubtful; see the notes after them.", "zero_of_the_shifts": "The blank only adds HfO₂ to HfO₂, which should shift nothing, yet its vacuum step lies 0.26 ± 0.05 V from that of the stack with no layer, for an unknown cause. So the zero of these shifts is unsure by about that much, and those from the blank were mostly more negative than the measured ones.", "threshold_shift_of_all_cells_V": {"mean": -0.546, "standard_error": 0.064, "cells": 127, "mean_from_the_stack_with_no_layer": -0.279}, "r2SCAN": {"vacuum_step_hafnia_less_silica_eV": -0.775, "slab_gap_eV": 1.811, "highest_filled_state_shares": {"O": 0.74, "Si": 0.0, "Hf": 0.01, "Pm": 0.03, "Ce": 0.22}, "lowest_empty_state_shares": {"O": 0.04, "Si": 0.0, "Hf": 0.0, "Pm": 0.0, "Ce": 0.96}, "threshold_shift_V": -1.082, "largest_force_left_eV_per_angstrom": 0.828, "dopants": {"Ce": {"effective_coordination_number": 4.4, "oxygen_bond_angstrom": 2.169, "share_of_its_oxygens_on_Si": 0.11, "share_of_its_oxygens_on_Hf": 0.56}, "Pm": {"effective_coordination_number": 5.25, "oxygen_bond_angstrom": 2.342, "share_of_its_oxygens_on_Si": 0.35, "share_of_its_oxygens_on_Hf": 0.52}}, "Si_O_Si_bridges": 44, "oxygens_on_one_Si": 8, "O_O_bonds": 0}, "structure_from_the_learned_potentials": {"cell_angstrom": [10.5, 10.5, 29.0], "elements": "O O Si O Si O O O O O Si Si O O O O O O O Si O O Si O O O O O Si O O O O Si O Si O Si O O Si O O O Si O O O Si O Si Si Si Si Si O O O O O O O O O Si Si Si Si O Si O Si Hf O O O Hf Hf O O O O O O Hf Hf O O O O O O O O O O O O O O O Hf Hf O O Hf Hf O O Hf Hf O O O Hf O O Hf Hf Hf O Hf O O O O O Hf O O Hf Hf O Hf O O O O Hf Hf O O Hf Hf Pm O O Pm Ce O O Pm O O O O Pm Ce O O Pm O O O Pm", "tags": "000100110111100000111011001101010000010101100100101111111100111110000000112212212121222121111221222222112111122221221122112121122211211112121112111111111111111111111", "positions_angstrom": [[3.497, 2.172, 6.127], [4.709, 10.22, 8.454], [0.591, 2.062, 8.489], [7.382, 2.544, 9.097], [2.102, 1.363, 6.137], [1.678, 7.81, 5.029], [0.863, 2.277, 10.054], [4.053, 4.837, 12.63], [9.574, 1.588, 8.145], [8.639, 0.769, 10.482], [6.857, 3.962, 9.554], [0.062, 5.987, 11.832], [5.576, 3.94, 10.57], [1.025, 2.388, 5.472], [9.637, 4.157, 6.22], [4.038, 8.484, 5.681], [7.383, 0.137, 8.096], [5.687, 0.768, 6.287], [4.827, 8.594, 10.437], [5.006, 5.218, 11.401], [8.951, 6.242, 12.335], [10.448, 8.305, 8.762], [4.58, 0.995, 9.446], [8.01, 4.733, 10.396], [1.365, 6.654, 7.41], [8.922, 6.267, 7.84], [8.105, 7.34, 10.061], [2.359, 7.92, 9.696], [2.509, 8.99, 5.787], [9.083, 2.0, 15.623], [2.26, 10.498, 5.262], [3.34, 0.429, 10.415], [4.19, 7.248, 8.058], [8.236, 1.189, 8.964], [9.948, 6.637, 5.494], [6.011, 10.142, 7.428], [7.526, 5.428, 5.8], [3.949, 7.517, 9.64], [5.747, 3.474, 6.202], [9.871, 9.8, 12.275], [4.978, 2.168, 6.741], [1.085, 6.883, 12.683], [10.439, 6.275, 10.216], [4.911, 2.234, 8.384], [9.001, 5.64, 6.349], [6.36, 6.084, 11.908], [5.216, 6.1, 6.162], [1.629, 1.094, 7.686], [0.824, 2.886, 11.563], [0.963, 3.523, 7.849], [4.565, 10.014, 11.255], [9.465, 7.053, 9.162], [7.84, 1.822, 14.59], [3.231, 3.529, 13.304], [7.826, 6.157, 11.154], [4.152, 6.107, 10.379], [8.233, 9.34, 16.141], [2.329, 2.845, 12.135], [6.573, 4.87, 8.255], [2.074, 9.091, 7.34], [8.054, 1.063, 13.163], [5.662, 0.648, 10.668], [0.324, 4.391, 11.841], [4.303, 2.527, 13.881], [9.181, 0.713, 12.033], [6.244, 4.941, 6.648], [4.938, 7.596, 6.69], [1.471, 7.997, 8.335], [6.199, 8.6, 6.962], [1.042, 6.544, 5.811], [1.518, 5.007, 5.527], [0.704, 3.779, 6.246], [9.813, 8.759, 19.862], [8.092, 10.1, 20.23], [6.359, 6.304, 22.156], [9.859, 3.782, 21.966], [6.409, 3.424, 19.746], [8.108, 5.189, 22.448], [8.104, 9.068, 23.902], [9.856, 7.238, 18.334], [6.359, 3.78, 21.964], [6.211, 7.38, 18.202], [2.858, 6.304, 22.157], [2.088, 0.528, 14.014], [4.608, 5.19, 22.448], [1.107, 10.442, 22.434], [8.111, 6.629, 23.968], [8.111, 4.937, 20.224], [9.858, 1.061, 22.148], [4.575, 4.903, 20.315], [8.035, 7.618, 19.938], [0.86, 2.375, 19.759], [4.66, 2.388, 20.114], [4.606, 9.069, 23.906], [4.608, 6.629, 23.971], [1.151, 4.901, 20.268], [6.355, 9.032, 21.952], [4.606, 3.815, 23.917], [9.858, 6.307, 22.146], [4.606, 1.374, 23.962], [9.858, 9.035, 21.95], [6.359, 7.779, 23.538], [4.602, 6.168, 18.747], [4.6, 10.161, 20.272], [2.858, 9.03, 21.952], [7.92, 6.217, 18.44], [9.807, 3.661, 19.871], [6.07, 2.196, 18.045], [1.068, 8.747, 15.106], [1.107, 5.19, 22.447], [9.858, 7.777, 23.533], [1.109, 3.816, 23.919], [1.108, 1.373, 23.964], [2.95, 4.778, 18.268], [2.858, 7.778, 23.539], [2.857, 1.056, 22.146], [3.678, 8.607, 15.488], [4.558, 0.894, 18.592], [9.858, 2.523, 23.546], [6.358, 2.522, 23.544], [8.191, 6.509, 16.443], [1.254, 0.764, 18.602], [8.107, 3.815, 23.92], [8.251, 2.452, 19.496], [2.856, 3.78, 21.963], [6.287, 4.846, 18.305], [4.625, 7.615, 20.168], [4.606, 10.44, 22.432], [1.103, 6.628, 23.968], [6.358, 1.057, 22.15], [2.45, 10.331, 15.727], [2.874, 3.492, 19.835], [8.108, 1.373, 23.966], [2.845, 8.675, 19.869], [2.813, 9.978, 18.299], [10.096, 9.944, 18.221], [1.108, 7.608, 20.005], [1.106, 9.068, 23.904], [1.196, 6.112, 18.513], [8.108, 10.443, 22.433], [6.128, 10.014, 18.138], [6.719, 1.03, 15.478], [6.366, 8.833, 19.814], [2.858, 2.522, 23.542], [1.574, 9.534, 12.522], [2.937, 7.274, 18.285], [10.058, 4.563, 18.112], [2.524, 6.71, 14.813], [9.836, 8.125, 16.238], [1.039, 6.191, 16.44], [2.357, 4.21, 14.516], [5.771, 9.394, 15.812], [5.658, 5.408, 15.302], [2.9, 2.069, 18.382], [7.118, 3.272, 14.394], [10.316, 1.88, 12.32], [5.135, 3.006, 15.847], [7.555, 5.419, 14.572], [4.231, 0.679, 16.427], [1.094, 1.097, 16.637], [0.39, 3.569, 15.856], [1.128, 10.118, 20.342], [4.145, 9.629, 12.71], [9.475, 4.798, 14.692], [8.122, 0.836, 17.669]]}, "structure_after_r2SCAN": {"cell_angstrom": [10.5, 10.5, 29.0], "elements": "O O Si O Si O O O O O Si Si O O O O O O O Si O O Si O O O O O Si O O O O Si O Si O Si O O Si O O O Si O O O Si O Si Si Si Si Si O O O O O O O O O Si Si Si Si O Si O Si Hf O O O Hf Hf O O O O O O Hf Hf O O O O O O O O O O O O O O O Hf Hf O O Hf Hf O O Hf Hf O O O Hf O O Hf Hf Hf O Hf O O O O O Hf O O Hf Hf O Hf O O O O Hf Hf O O Hf Hf Pm O O Pm Ce O O Pm O O O O Pm Ce O O Pm O O O Pm", "tags": "000100110111100000111011001101010000010101100100101111111100111110000000112212212121222121111221222222112111122221221122112121122211211112121112111111111111111111111", "positions_angstrom": [[3.497, 2.172, 6.127], [4.709, 10.22, 8.454], [0.591, 2.062, 8.489], [7.397, 2.553, 9.095], [2.102, 1.363, 6.137], [1.678, 7.81, 5.029], [0.861, 2.089, 10.041], [4.007, 4.769, 12.591], [9.574, 1.588, 8.145], [8.668, 0.709, 10.429], [6.841, 3.953, 9.55], [0.03, 5.738, 11.658], [5.544, 3.942, 10.543], [1.025, 2.388, 5.472], [9.637, 4.157, 6.22], [4.038, 8.484, 5.681], [7.383, 0.137, 8.096], [5.687, 0.768, 6.287], [4.824, 8.614, 10.521], [4.988, 5.21, 11.394], [8.996, 6.182, 12.268], [10.448, 8.305, 8.762], [4.692, 0.976, 9.478], [7.976, 4.735, 10.4], [1.365, 6.654, 7.41], [8.922, 6.267, 7.84], [8.118, 7.35, 10.06], [2.385, 7.959, 9.698], [2.509, 8.99, 5.787], [9.181, 1.4, 15.471], [2.26, 10.498, 5.262], [3.592, 0.448, 10.604], [4.19, 7.248, 8.058], [8.236, 1.189, 8.964], [9.948, 6.637, 5.494], [6.011, 10.142, 7.428], [7.526, 5.428, 5.8], [3.988, 7.556, 9.642], [5.747, 3.474, 6.202], [10.403, 9.619, 11.506], [4.978, 2.168, 6.741], [1.21, 6.46, 12.46], [10.449, 6.188, 10.09], [4.911, 2.234, 8.384], [9.001, 5.64, 6.349], [6.343, 6.085, 11.888], [5.216, 6.1, 6.162], [1.629, 1.094, 7.686], [0.772, 2.692, 11.528], [0.963, 3.523, 7.849], [4.912, 10.081, 11.346], [9.464, 7.058, 9.141], [8.091, 1.109, 14.318], [3.325, 3.31, 13.145], [7.808, 6.166, 11.138], [4.138, 6.148, 10.403], [8.135, 8.639, 15.63], [2.274, 2.859, 12.014], [6.573, 4.87, 8.255], [2.074, 9.091, 7.34], [8.472, 0.104, 13.086], [5.915, 0.641, 10.549], [0.071, 4.139, 11.587], [4.452, 2.256, 13.351], [9.459, 0.375, 11.805], [6.244, 4.941, 6.648], [4.938, 7.596, 6.69], [1.471, 7.997, 8.335], [6.199, 8.6, 6.962], [1.042, 6.544, 5.811], [1.518, 5.007, 5.527], [0.704, 3.779, 6.246], [9.788, 8.047, 19.335], [8.051, 9.417, 19.634], [6.341, 5.58, 21.613], [9.841, 3.057, 21.423], [6.416, 2.72, 19.22], [8.091, 4.464, 21.905], [8.087, 8.344, 23.359], [9.804, 6.517, 17.911], [6.341, 3.055, 21.421], [6.178, 6.678, 17.694], [2.841, 5.579, 21.614], [2.328, -0.041, 13.487], [4.59, 4.465, 21.905], [1.089, 9.717, 21.891], [8.094, 5.905, 23.425], [8.137, 4.228, 19.665], [9.84, 0.336, 21.605], [4.557, 4.185, 19.786], [7.979, 6.937, 19.46], [0.867, 1.646, 19.298], [4.663, 1.681, 19.58], [4.588, 8.344, 23.363], [4.591, 5.904, 23.428], [1.12, 4.204, 19.768], [6.338, 8.308, 21.409], [4.589, 3.091, 23.374], [9.841, 5.582, 21.603], [4.588, 0.649, 23.42], [9.841, 8.31, 21.407], [6.341, 7.054, 22.995], [4.577, 5.453, 18.227], [4.56, 9.454, 19.715], [2.841, 8.305, 21.409], [7.865, 5.552, 17.951], [9.832, 2.949, 19.321], [6.089, 1.504, 17.544], [1.096, 8.227, 14.6], [1.089, 4.465, 21.904], [9.841, 7.052, 22.99], [1.091, 3.091, 23.376], [1.09, 0.648, 23.422], [2.908, 4.099, 17.769], [2.841, 7.054, 22.996], [2.84, 0.331, 21.603], [3.71, 8.015, 14.888], [4.559, 0.219, 18.044], [9.84, 1.798, 23.003], [6.34, 1.797, 23.001], [8.279, 5.823, 15.981], [1.229, 0.081, 18.074], [8.089, 3.09, 23.377], [8.276, 1.747, 18.944], [2.839, 3.055, 21.42], [6.271, 4.145, 17.8], [4.593, 6.904, 19.648], [4.589, 9.715, 21.889], [1.086, 5.903, 23.425], [6.34, 0.332, 21.607], [2.508, 9.735, 15.238], [2.864, 2.794, 19.312], [8.09, 0.648, 23.423], [2.846, 7.994, 19.306], [2.782, 9.296, 17.699], [10.054, 9.244, 17.667], [1.12, 6.922, 19.487], [1.089, 8.343, 23.362], [1.186, 5.444, 18.037], [8.09, 9.718, 21.89], [6.087, 9.312, 17.572], [6.876, 0.442, 15.177], [6.312, 8.131, 19.262], [2.84, 1.797, 22.999], [1.768, 8.867, 12.179], [2.943, 6.598, 17.728], [10.279, 3.774, 17.548], [2.485, 6.198, 14.556], [9.818, 7.534, 15.796], [0.924, 5.773, 16.027], [2.525, 3.746, 14.484], [5.781, 8.936, 15.04], [5.912, 4.533, 14.927], [2.878, 1.36, 17.892], [7.38, 2.484, 13.834], [10.322, 1.673, 12.346], [5.422, 2.286, 15.31], [7.797, 4.632, 14.187], [4.292, 0.11, 15.883], [1.156, 0.477, 16.106], [0.5, 2.858, 15.584], [1.117, 9.41, 19.786], [4.988, 9.65, 12.848], [9.76, 4.1, 14.231], [8.037, 0.064, 17.288]]}, "notes_on_the_results": {"known_limit": "Where our DFT code holds a lanthanide's 4f shell in the core, it uses pslibrary's PAW files with an added f projector. That projector was set by agreement with VASP, so a repeat in VASP isn't wholly independent. "}, "run_times": ["melt and quench of 2 cells with the learned potential PET-MAD, 64 runs (165 atoms): 2,588 to 6,067 s each on 4 vCPUs (AMD EPYC, Intel Xeon).", "r²SCAN relaxation in our DFT code, 128 runs (165 atoms): 529 to 2,604 s each on 16 vCPUs (AMD EPYC, Intel Xeon).", "HSE06 single point in our DFT code, 4 runs (165 atoms): 817 to 1,322 s each on 16 vCPUs (AMD EPYC, Intel Xeon)."]}